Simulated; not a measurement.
{"formula": "C4H7NO6", "space_group": "P2_1/c", "property": "effective masses", "method": {"name": "r²SCAN+rVV10 without spin–orbit coupling or phonons, as the bare bands' conductivity masses, averaged over each edge's carriers at 300 K", "program": "The DFT code and BoltzTraP2 26.3.1"}, "notes": ["A carrier's mass is the harmonic mean over directions.", "The distance to the next band is the least at one k-point, among the states within 0.1 eV of the edge.", "Values are capped at 50 mₑ. A heavier mass is only rough, and the interpolation's noise can make it far too light.", "Coordinates of k are in the reciprocal axes of the conventional cell.", "The remaining notes are on the crystal's structure and ground state.", "In a crystal of molecules, the gap in r²SCAN+rVV10 was typically 35 to 45% narrower than by G₀W₀ in our tests."], "values": {"electron_mass_mₑ": 6.4, "electron_masses_by_direction_mₑ": {"along b": 3.0, "along c": 7.2, "normal to the bc plane": "over 50"}, "electron_density_of_states_mass_mₑ": 9.4, "effective_density_of_conduction_states_at_300_K_per_cm3": 7.2e+20, "conduction_bottom_at": "near k = (0.5, 0.06, 0)", "distance_to_the_next_conduction_band_eV": 0.0, "hole_mass_mₑ": 5.3, "hole_masses_by_direction_mₑ": {"along b": 1.9, "along a": 44, "normal to the ab plane": "over 50"}, "hole_density_of_states_mass_mₑ": 11, "effective_density_of_valence_states_at_300_K_per_cm3": 9.2e+20, "valence_top_at": "zone-boundary point k = (0, 0.5, 0)", "distance_to_the_next_valence_band_eV": 0.0}, "structure": {"cell": {"a": 10.313, "b": 5.608, "c": 11.395, "beta": 111.57}, "sites": [["C", "4e", -0.0006, 0.1935, 0.1203], ["C", "4e", 0.1295, 0.1584, 0.6748], ["C", "4e", 0.4245, 0.0109, 0.098], ["C", "4e", 0.4938, 0.2407, 0.6203], ["H", "4e", 0.1066, -0.028, 0.6843], ["H", "4e", 0.1891, 0.7031, 0.4972], ["H", "4e", 0.1874, 0.1718, 0.6119], ["H", "4e", 0.1726, 0.2193, 0.8643], ["H", "4e", 0.2333, 0.065, 0.2958], ["H", "4e", 0.316, 0.1765, 0.83], ["H", "4e", 0.4456, 0.5957, 0.0986], ["O", "4e", 0.0011, 0.0192, 0.8561], ["O", "4e", 0.1079, 0.685, 0.9541], ["O", "4e", 0.2951, 0.0019, 0.0563], ["O", "4e", 0.38, 0.7166, 0.8332], ["O", "4e", 0.4007, 0.0713, 0.5817], ["O", "4e", 0.4922, 0.1632, 0.8768], ["N", "4e", 0.2175, 0.2546, 0.7993]], "relaxed_in": "r²SCAN+rVV10", "starting_structure": "a measured one from the Crystallography Open Database"}, "ground_state": {"method": "r²SCAN+rVV10", "program": "dft", "energy_above_hull_meV_per_atom": 100, "magnetic_order": "none"}, "notes_on_the_results": {"notes": ["Electrons, whose edge lies at a point near k = (0.5, 0.06, 0): 3.00 mₑ along b, 7.19 along c and 3800 normal to the bc plane, with a harmonic mean of 6.35. Their density-of-states mass, with all bands and valleys, is 9.39 mₑ. At the edge's own wavevector, the next band lies 0.12 eV higher. Among the states within 0.1 eV of the edge, that vertical distance falls to zero.", "Holes, whose edge lies at the zone-boundary point k = (0, 0.5, 0): 1.86 mₑ along b, 43.7 along a and 620 normal to the ab plane, with a harmonic mean of 5.33. Their density-of-states mass, with all bands and valleys, is 11.0 mₑ. Two bands meet at the edge, to within 5 meV.", "The remaining notes are on the crystal's structure and ground state.", "Its volume ends 7% smaller than in the measured structure from which it began. The calculation leaves out thermal and zero-point expansion."], "on_the_method": {"known_error": "We have no test on crystals of molecules or on bands as narrow as its electrons' and holes', whose masses depend strongly on the functional, and whose real carriers often hop as small polarons."}}, "run_times": {"this_property": ["r²SCAN+rVV10 single point with band energies, 6 runs (72 atoms, 16 k-points): from 11 s (bands at 2 k-points) to 2.0 min (bands at 320 k-points) on 16 vCPUs, summing to 5.8 min.", "BoltzTraP2, band interpolation and Boltzmann transport (72 atoms, 8 bands, 412 irreducible k-points): 3 s on 4 vCPUs (AMD EPYC).", "Together these used 93 vCPU-minutes."]}}